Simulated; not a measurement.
{"material": "amorphous SiO₂/largely crystalline HfO₂ with an oxide layer of 50% Ac and 50% Sn", "family": "dipole layers between amorphous silica and largely crystalline hafnia", "design": {"dopant": "Ac", "codopant": "Sn", "share": 50}, "added_cations_1e14_per_cm2": {"Ac": 3.63, "Sn": 3.63}, "method": "Learned potentials made this structure. NEP89 quenched the two films, and PET-MAD relaxed them, and then, with every mass set to 25 u, melted the middle of the stack at 5000 K, held it at 3200 K for 4.5 ps, cooled it to 1400 K in 9 ps and then to 100 K, and relaxed it. r²SCAN at 500 eV (PAW, Γ point, dipole correction) then relaxed it for up to 12 steps, towards 0.12 eV/Å. Atoms tagged 0 stayed where the potentials put them, and those tagged 2 moved as one body. The undoped stacks' and crystalline oxides' values were calculated beforehand in the DFT code, with the same PAW files. A threshold shift is the vacuum step of a blank, which is the same stack with a layer of HfO₂, less this stack's.", "check_against_measurements": "This method missed its check: for six elements, differences between mean shifts were 0.32 V off, where 0.25 was allowed and predicting no change gives 0.44. That supports a large change's direction, and not its size. The other quantities are unchecked. No measured shift was compared for Ac. No measured shift was compared for Sn.", "limits": "There is no silicon channel, gate metal or fixed charge, and the layer was put at the interface by hand. The potentials have no explicit long-range electrostatics. PET-MAD's energies favour large dipoles more than r²SCAN's do, so it probably exaggerates differences between layers. The slab's free faces can set its gap. The melt's height is fixed by an assumed volume for each oxide, which the added thickness mostly repeats.", "note": "This is one small glass. Its step scatters from glass to glass by 0.6 to 1.2 V, depending on the layer, so only the mean of many is a prediction. A state's shares are as the DFT code divides it among the atoms, and another division would give other shares.", "zero_of_the_shifts": "The blank only adds HfO₂ to HfO₂, which should shift nothing, yet its vacuum step lies 0.26 ± 0.05 V from that of the stack with no layer, for an unknown cause. So the zero of these shifts is unsure by about that much, and those from the blank were mostly more negative than the measured ones.", "threshold_shift_of_all_cells_V": {"mean": -0.503, "standard_error": 0.077, "cells": 111, "mean_from_the_stack_with_no_layer": -0.244}, "r2SCAN": {"vacuum_step_hafnia_less_silica_eV": -1.173, "slab_gap_eV": 3.212, "highest_filled_state_shares": {"O": 0.94, "Si": 0.05, "Hf": 0.0, "Sn": 0.0, "Ac": 0.01}, "lowest_empty_state_shares": {"O": 0.56, "Si": 0.06, "Hf": 0.03, "Sn": 0.32, "Ac": 0.02}, "threshold_shift_V": -0.487, "largest_force_left_eV_per_angstrom": 0.103, "dopants": {"Ac": {"effective_coordination_number": 6.33, "oxygen_bond_angstrom": 2.585, "share_of_its_oxygens_on_Si": 0.46, "share_of_its_oxygens_on_Hf": 0.64}, "Sn": {"effective_coordination_number": 4.88, "oxygen_bond_angstrom": 2.016, "share_of_its_oxygens_on_Si": 0.53, "share_of_its_oxygens_on_Hf": 0.68}}, "Si_O_Si_bridges": 37, "oxygens_on_one_Si": 22, "O_O_bonds": 0}, "structure_from_the_learned_potentials": {"cell_angstrom": [10.5, 10.5, 30.0], "elements": "O O O O O O Si O O O O Si O Si O O O O O O Si Si O O O Si O O Si Si O O Si O O O Si Si O O O Si O Si O Si O O O O O Si Si Si O O Si Si O Si O Si O Si O O O Si O O O Si O Hf Hf O O Hf O Hf Hf O O Hf O O Hf O O O O O Hf Hf Hf O O O O O O Hf O Hf O O O Hf O Hf O Hf Hf Hf O O Hf O O O O O O Hf O O O O O O O O Hf O O O Hf Hf O O Hf Hf O O O O O Sn O O O O Ac O O Sn O Ac Sn Ac O Ac O O O Sn", "tags": "0111001010010010101010111001010000101100101101000110011100100100110111011222112211222222211111112221222212221112211111212111122211211221212221111111111111111111111111", "positions_angstrom": [[5.513, 0.102, 5.738], [9.503, 0.705, 9.972], [9.495, 7.541, 12.263], [6.362, 6.081, 9.716], [1.048, 9.253, 6.501], [4.401, 6.578, 8.626], [5.001, 5.214, 9.423], [0.268, 1.223, 5.696], [5.116, 8.121, 11.071], [9.171, 1.807, 7.682], [7.974, 6.078, 5.568], [3.638, 4.434, 17.509], [6.774, 4.021, 6.547], [9.333, 6.546, 8.31], [7.854, 5.613, 11.963], [2.059, 8.61, 8.815], [0.649, 8.752, 13.758], [5.366, 3.629, 8.628], [9.135, 10.158, 12.59], [2.837, 3.448, 9.188], [6.144, 7.745, 9.868], [8.251, 4.642, 6.347], [1.512, 4.769, 11.112], [3.833, 6.06, 17.745], [5.175, 1.922, 20.402], [6.03, 10.327, 8.752], [4.247, 4.987, 6.584], [6.445, 0.38, 10.185], [10.263, 1.562, 8.835], [2.752, 5.806, 11.431], [8.074, 7.434, 7.755], [4.642, 2.486, 6.329], [9.298, 1.867, 6.062], [9.106, 3.44, 5.625], [3.194, 9.812, 10.853], [2.879, 0.58, 6.236], [4.32, 9.243, 11.967], [0.039, 5.159, 15.413], [4.71, 0.629, 8.211], [7.489, 8.835, 5.641], [3.513, 3.866, 16.009], [4.408, 0.924, 6.621], [2.693, 5.732, 13.067], [2.036, 8.751, 10.4], [7.22, 0.104, 7.698], [4.731, 7.054, 16.68], [5.75, 8.758, 8.514], [9.016, 5.047, 7.736], [2.831, 7.26, 6.68], [2.023, 2.429, 11.504], [2.422, 7.257, 10.913], [1.318, 0.357, 6.617], [1.547, 7.996, 7.407], [1.642, 3.376, 10.168], [8.937, 2.475, 14.49], [9.457, 6.456, 9.896], [7.268, 7.373, 6.322], [4.265, 6.544, 7.004], [3.88, 3.014, 13.559], [5.257, 3.793, 7.016], [1.049, 0.831, 8.154], [4.376, 2.729, 15.117], [5.643, 7.14, 6.362], [7.098, 10.354, 6.086], [0.664, 9.2, 11.101], [7.591, 8.073, 10.559], [0.276, 7.023, 7.69], [10.231, 8.954, 12.417], [4.164, 1.252, 15.758], [0.213, 2.95, 9.558], [8.124, 0.929, 5.424], [8.519, 6.828, 11.19], [0.422, 3.898, 16.449], [0.438, 1.814, 24.145], [0.439, 7.069, 24.143], [5.691, 2.967, 24.567], [9.756, 0.017, 15.962], [8.101, 7.074, 17.265], [9.192, 8.218, 24.568], [9.189, 9.654, 23.039], [9.247, 0.084, 18.016], [5.937, 3.099, 15.317], [2.183, 8.216, 24.569], [7.438, 7.07, 24.148], [7.438, 0.564, 22.559], [3.938, 0.564, 22.556], [2.188, 4.403, 23.046], [5.689, 8.218, 24.576], [9.189, 5.776, 24.517], [0.038, 8.884, 17.898], [7.639, 0.518, 19.188], [2.454, 9.414, 21.018], [10.426, 1.91, 15.535], [3.303, 10.247, 16.925], [7.395, 9.185, 20.058], [0.919, 6.548, 15.542], [7.442, 3.291, 22.752], [3.938, 5.816, 22.561], [0.442, 5.807, 22.564], [9.295, 6.013, 18.655], [0.44, 3.281, 22.754], [3.938, 7.066, 24.148], [5.686, 0.526, 24.513], [2.187, 9.651, 23.038], [0.094, 3.631, 19.299], [0.438, 8.531, 22.745], [2.191, 5.774, 24.518], [5.69, 4.407, 23.042], [1.374, 2.026, 14.233], [3.934, 0.287, 20.196], [3.57, 8.544, 13.174], [5.688, 9.655, 23.044], [9.192, 4.405, 23.045], [7.382, 5.369, 20.29], [7.096, 2.306, 11.962], [0.113, 0.614, 19.375], [0.813, 9.138, 19.818], [6.783, 7.176, 19.791], [2.186, 2.963, 24.574], [5.515, 4.759, 20.863], [3.939, 3.289, 22.757], [9.164, 4.851, 21.012], [1.36, 7.143, 19.928], [4.001, 3.432, 20.232], [0.235, 4.593, 13.925], [9.187, 0.524, 24.512], [3.939, 8.538, 22.759], [0.438, 0.557, 22.56], [5.444, 9.412, 20.797], [7.911, 8.883, 18.092], [7.437, 5.817, 22.564], [4.862, 3.77, 18.359], [0.131, 8.712, 15.804], [9.189, 2.966, 24.572], [5.687, 5.776, 24.516], [1.6, 1.26, 17.017], [7.439, 1.82, 24.141], [0.507, 5.407, 20.396], [7.438, 8.538, 22.757], [2.187, 0.522, 24.51], [3.937, 1.816, 24.142], [1.882, 3.539, 13.191], [2.315, 4.67, 20.943], [8.893, 7.827, 15.693], [4.541, 8.565, 17.164], [4.164, 5.112, 10.851], [8.956, 5.259, 16.027], [9.293, 4.097, 17.83], [9.289, 9.132, 20.689], [6.272, 6.553, 16.795], [2.599, 1.874, 20.222], [2.483, 3.913, 18.506], [7.529, 4.038, 13.658], [4.633, 0.499, 18.312], [5.07, 0.076, 12.4], [1.312, 2.149, 18.749], [9.115, 2.096, 17.362], [6.35, 2.009, 17.723], [8.107, 0.759, 11.329], [3.922, 7.203, 20.426], [2.215, 8.891, 15.787], [4.532, 1.923, 11.119], [2.51, 9.793, 18.738], [4.154, 6.663, 15.241], [7.497, 4.059, 18.728], [2.554, 7.408, 14.368]]}, "structure_after_r2SCAN": {"cell_angstrom": [10.5, 10.5, 30.0], "elements": "O O O O O O Si O O O O Si O Si O O O O O O Si Si O O O Si O O Si Si O O Si O O O Si Si O O O Si O Si O Si O O O O O Si Si Si O O Si Si O Si O Si O Si O O O Si O O O Si O Hf Hf O O Hf O Hf Hf O O Hf O O Hf O O O O O Hf Hf Hf O O O O O O Hf O Hf O O O Hf O Hf O Hf Hf Hf O O Hf O O O O O O Hf O O O O O O O O Hf O O O Hf Hf O O Hf Hf O O O O O Sn O O O O Ac O O Sn O Ac Sn Ac O Ac O O O Sn", "tags": "0111001010010010101010111001010000101100101101000110011100100100110111011222112211222222211111112221222212221112211111212111122211211221212221111111111111111111111111", "positions_angstrom": [[5.513, 0.102, 5.738], [9.504, 0.68, 9.954], [9.548, 7.557, 12.227], [6.395, 6.075, 9.66], [1.048, 9.253, 6.501], [4.401, 6.578, 8.626], [5.023, 5.215, 9.407], [0.268, 1.223, 5.696], [5.164, 8.055, 11.068], [9.171, 1.807, 7.682], [7.974, 6.078, 5.568], [3.759, 4.343, 17.41], [6.774, 4.021, 6.547], [9.333, 6.546, 8.31], [7.825, 5.683, 11.948], [2.059, 8.61, 8.815], [0.713, 8.727, 13.742], [5.366, 3.629, 8.628], [9.199, 10.155, 12.582], [2.837, 3.448, 9.188], [6.178, 7.737, 9.844], [8.251, 4.642, 6.347], [1.545, 4.748, 11.114], [3.935, 5.968, 17.652], [5.332, 1.84, 20.302], [6.03, 10.327, 8.752], [4.247, 4.987, 6.584], [6.477, 0.348, 10.178], [10.263, 1.562, 8.835], [2.787, 5.782, 11.417], [8.074, 7.434, 7.755], [4.642, 2.486, 6.329], [9.298, 1.867, 6.062], [9.106, 3.44, 5.625], [3.289, 9.775, 10.818], [2.879, 0.58, 6.236], [4.405, 9.211, 11.951], [0.15, 5.087, 15.353], [4.71, 0.629, 8.211], [7.489, 8.835, 5.641], [3.604, 3.823, 15.895], [4.408, 0.924, 6.621], [2.773, 5.696, 13.052], [2.098, 8.736, 10.401], [7.22, 0.104, 7.698], [4.851, 6.985, 16.635], [5.75, 8.758, 8.514], [9.016, 5.047, 7.736], [2.831, 7.26, 6.68], [2.037, 2.388, 11.479], [2.447, 7.229, 10.898], [1.318, 0.357, 6.617], [1.547, 7.996, 7.407], [1.65, 3.358, 10.168], [9.064, 2.349, 14.44], [9.466, 6.449, 9.891], [7.268, 7.373, 6.322], [4.265, 6.544, 7.004], [3.976, 2.957, 13.476], [5.257, 3.793, 7.016], [1.049, 0.831, 8.154], [4.489, 2.68, 15.026], [5.643, 7.14, 6.362], [7.098, 10.354, 6.086], [0.746, 9.222, 11.109], [7.626, 8.1, 10.518], [0.276, 7.023, 7.69], [10.299, 8.956, 12.408], [4.28, 1.21, 15.683], [0.211, 2.941, 9.574], [8.124, 0.929, 5.424], [8.542, 6.861, 11.178], [0.557, 3.827, 16.377], [0.618, 1.692, 24.059], [0.618, 6.946, 24.057], [5.871, 2.845, 24.481], [9.894, -0.072, 15.932], [8.236, 6.95, 17.22], [9.372, 8.096, 24.482], [9.369, 9.532, 22.954], [9.406, -0.003, 17.982], [6.04, 3.067, 15.245], [2.363, 8.094, 24.484], [7.618, 6.948, 24.062], [7.618, 0.442, 22.473], [4.117, 0.442, 22.471], [2.368, 4.281, 22.961], [5.868, 8.096, 24.49], [9.368, 5.654, 24.431], [0.208, 8.812, 17.864], [7.776, 0.401, 19.106], [2.647, 9.293, 20.936], [10.54, 1.821, 15.48], [3.438, 10.196, 16.868], [7.56, 9.092, 19.996], [1.041, 6.466, 15.489], [7.622, 3.168, 22.666], [4.118, 5.694, 22.476], [0.621, 5.685, 22.478], [9.51, 5.916, 18.584], [0.62, 3.159, 22.668], [4.118, 6.944, 24.062], [5.865, 0.404, 24.428], [2.367, 9.529, 22.952], [0.255, 3.524, 19.235], [0.618, 8.409, 22.659], [2.371, 5.652, 24.432], [5.87, 4.285, 22.956], [1.494, 1.964, 14.187], [4.107, 0.206, 20.101], [3.605, 8.527, 13.137], [5.868, 9.533, 22.958], [9.372, 4.283, 22.96], [7.55, 5.257, 20.224], [7.164, 2.305, 11.888], [0.266, 0.541, 19.34], [0.978, 9.059, 19.767], [6.972, 7.065, 19.739], [2.366, 2.841, 24.489], [5.701, 4.635, 20.785], [4.118, 3.167, 22.671], [9.339, 4.741, 20.932], [1.513, 7.058, 19.86], [4.171, 3.352, 20.128], [0.305, 4.531, 13.858], [9.367, 0.402, 24.426], [4.119, 8.416, 22.673], [0.618, 0.435, 22.474], [5.611, 9.318, 20.715], [8.113, 8.754, 18.062], [7.617, 5.695, 22.478], [5.006, 3.702, 18.246], [0.256, 8.627, 15.776], [9.368, 2.844, 24.486], [5.866, 5.654, 24.43], [1.748, 1.184, 16.962], [7.618, 1.698, 24.055], [0.678, 5.31, 20.306], [7.617, 8.416, 22.671], [2.367, 0.399, 24.424], [4.117, 1.694, 24.057], [1.975, 3.483, 13.16], [2.483, 4.573, 20.851], [9.023, 7.738, 15.673], [4.644, 8.476, 17.165], [4.195, 5.1, 10.83], [9.077, 5.172, 15.968], [9.461, 4.006, 17.774], [9.46, 9.053, 20.631], [6.389, 6.488, 16.763], [2.765, 1.788, 20.167], [2.624, 3.8, 18.415], [7.681, 4.009, 13.607], [4.796, 0.412, 18.22], [5.17, 0.027, 12.393], [1.472, 2.046, 18.701], [9.277, 2.015, 17.326], [6.498, 1.939, 17.587], [8.128, 0.718, 11.331], [4.068, 7.121, 20.331], [2.34, 8.82, 15.754], [4.574, 1.89, 11.065], [2.643, 9.771, 18.68], [4.301, 6.646, 15.17], [7.65, 4.014, 18.616], [2.671, 7.35, 14.34]]}, "run_times": ["melt and quench of 2 cells with the learned potential PET-MAD, 64 runs (166 atoms): 2,729 to 7,114 s each on 4 vCPUs (AMD EPYC, Intel Xeon).", "r²SCAN relaxation, 127 runs (166 atoms): 375 to 3,554 s each on 16 vCPUs (AMD EPYC, Intel Xeon).", "HSE06 single point, 3 runs (166 atoms): 745 to 1,917 s each on 16 vCPUs (AMD EPYC, Intel Xeon)."]}